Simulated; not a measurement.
{"material": "amorphous As₃₃Te₅₇S₁₀", "family": "selector and phase-change alloys", "design": {"base": "Te", "second": "S", "second_percent": 10, "third": "As", "third_percent": 33, "fourth": null, "fourth_percent": 0}, "nominal_atomic_percent": {"As": 33.0, "S": 10.0, "Te": 57.0}, "method": "One cell of this glass, which learned potentials quenched from the melt and DFT then relaxed. One cell's values scatter about the glass's. The melts were cooled under a load, which was chosen to bring six trial glasses near their measured densities. So fast a quench leaves more disorder than a real glass has, and the composition may really crystallise or unmix. VASP then calculated the cells in r²SCAN+rVV10 at one k-point, without spin. A cell counts as relaxed if no force is over 0.15 eV/Å. A learned potential proposes how the ions follow a strain or a field, and directions in which it slides are pinned. That can leave one cell's modulus a fifth too high. The moduli are Voigt's averages, an upper bound. Neighbours are counted within 0.4 Å of the sum of their covalent radii but not across four-membered rings, and their means are over the atoms. The mean bond length averages each kind of bond's median. The formation energy is from the elements' crystals and molecules, whose runs had their own cutoff and k-meshes, with no correction. The electrons' responses are plain r²SCAN's. The spectrum is of independent electrons on a finer mesh, with the empty bands raised by HSE06's shift. Tauc's line is fitted where α is 100,000 to 400,000 per cm. The index is at 1550 nm, from that spectrum alone. The index leaves out the defects' absorption, below the Tauc gap or under 0.25 eV in r²SCAN. A nearly gapless cell's index can be a fifth from the others'.", "check_against_measurements": {"summary": "Against measurements on chalcogenide films and glasses, this method's mean error, and its root-mean-square error in a change, were: density 3% low and 4% (32 cases, and 1 with no value); Young's modulus 14% low and 20% (32 cases); index 7% high and 11% (18 cases); dielectric constant κ 4% high and 24% (8 cases, and 2 with no value); Tauc gap 22% low and 29% (27 cases). Over amorphous materials of all sorts, they were 1% high and 2% for 50 bond lengths, and 1% high and 13% for 53 coordination numbers. Between like materials the Tauc gap did no better than predicting no change. There were too few cases to judge dielectric constant κ. No formation energy or thermal conductivity was compared.", "properties": {"density": {"bar": "met", "least_change_taken_as_resolved": "10%"}, "Young's modulus": {"bar": "missed, with an error in a change of 20%, against a bar of 13% and 44% for predicting no change", "least_change_taken_as_resolved": "22%"}, "refractive index": {"bar": "missed, with an error in a change of 11%, against a bar of 3.5% and 22% for predicting no change", "least_change_taken_as_resolved": "13%"}, "mean bond length": {"bar": "missed, with an error in a change of 2.7% among films, against a bar of 2% and 22% for predicting no change", "least_change_taken_as_resolved": "4%"}, "mean coordination number": {"bar": "missed, with an error in a change of 13% (15% among films), against a bar of 10% and 69% for predicting no change", "least_change_taken_as_resolved": "17%"}}, "failed": {"Tauc gap, between like materials": "an error in a change of 29%, against a bar of 9% and 24% for predicting no change"}}, "atoms_in_the_cell": {"As": 32, "S": 10, "Te": 56}, "density_g_per_cm3": 5.171, "youngs_modulus_gpa": 19.882, "mean_coordination": 2.408, "mean_bond_length_angstrom": 2.622, "formation_energy_ev_per_atom": 0.092, "refractive_index": 4.316, "tauc_gap_ev": 0.756, "bulk_modulus_gpa": 15.3, "shear_modulus_gpa": 7.746, "hse06_gap_between_levels_at_gamma_ev": 0.681, "failures": ["It gave no response to a field. Its Born charges missed their sum rule by over 0.1 e an atom, as a stalled run's can, and it is left out."], "structure_from_the_learned_potential": {"cubic_cell_side_angstrom": 14.564, "positions_angstrom": {"As": [[1.793, 8.474, 10.914], [5.369, 8.582, 12.592], [7.078, 7.982, 10.847], [3.893, 12.955, 2.009], [11.98, 6.864, 9.677], [11.513, 10.005, 11.083], [2.629, 0.805, 14.268], [5.729, 11.884, 4.677], [10.732, 8.312, 4.742], [10.934, 2.844, 6.076], [0.164, 4.218, 5.7], [10.509, 1.132, 2.874], [8.776, 14.151, 14.309], [4.635, 5.452, 3.694], [9.029, 9.325, 14.308], [5.226, 7.307, 5.268], [11.016, 12.785, 4.846], [12.832, 1.408, 5.429], [1.456, 12.532, 9.496], [1.335, 1.435, 9.312], [6.144, 0.725, 4.158], [9.805, 14.086, 10.814], [0.993, 6.929, 8.043], [9.787, 0.862, 7.131], [10.115, 9.693, 6.762], [5.319, 7.718, 9.109], [13.489, 6.047, 7.004], [0.225, 9.076, 9.093], [3.239, 11.804, 4.172], [3.359, 0.757, 10.757], [13.483, 0.089, 1.836], [11.854, 14.116, 6.795]], "S": [[14.093, 2.49, 6.996], [9.343, 14.127, 4.043], [10.074, 3.045, 4.0], [5.701, 13.902, 5.826], [9.357, 11.673, 5.92], [2.923, 13.958, 12.539], [9.594, 0.878, 12.602], [0.522, 14.203, 8.246], [6.112, 12.734, 2.586], [3.619, 11.166, 0.701]], "Te": [[12.689, 3.662, 0.924], [6.949, 4.249, 3.604], [9.209, 10.895, 1.853], [0.212, 2.38, 2.235], [12.654, 10.295, 7.158], [11.437, 7.638, 0.642], [6.089, 5.419, 7.91], [5.241, 6.671, 1.426], [14.304, 7.429, 12.147], [6.198, 13.832, 13.688], [7.906, 5.386, 14.203], [1.809, 10.639, 7.673], [2.076, 0.411, 5.155], [13.281, 9.889, 13.07], [13.393, 7.846, 5.073], [6.361, 8.847, 3.431], [2.714, 8.098, 5.26], [3.352, 9.55, 2.761], [2.061, 10.642, 12.242], [9.416, 6.346, 1.879], [0.846, 5.157, 10.067], [5.183, 1.736, 0.003], [6.57, 9.604, 7.295], [10.856, 1.55, 9.469], [6.714, 2.704, 5.851], [2.7, 4.472, 6.596], [0.37, 13.265, 3.557], [3.712, 1.68, 3.355], [13.658, 13.561, 12.223], [13.453, 1.697, 12.803], [7.683, 10.333, 9.741], [9.535, 11.146, 12.433], [9.514, 6.264, 5.737], [1.762, 5.308, 2.669], [0.489, 9.166, 1.522], [5.179, 4.241, 12.383], [1.468, 2.788, 12.825], [13.087, 10.441, 2.908], [12.067, 11.961, 9.352], [6.525, 10.148, 14.446], [3.975, 13.318, 9.165], [3.361, 4.746, 0.355], [8.593, 1.781, 1.175], [0.235, 13.063, 0.197], [11.63, 11.948, 1.054], [10.072, 4.429, 12.7], [3.382, 1.999, 7.648], [3.814, 6.201, 11.023], [9.598, 6.785, 8.489], [7.979, 4.012, 9.426], [12.674, 4.371, 9.908], [4.644, 10.677, 11.157], [10.412, 7.032, 11.786], [6.548, 1.931, 10.629], [13.932, 6.218, 1.375], [7.471, 14.072, 9.556]]}}, "structure_relaxed_by_dft": {"cubic_cell_side_angstrom": 14.686, "positions_angstrom": {"As": [[1.727, 8.419, 11.371], [5.731, 8.528, 12.443], [7.181, 8.419, 10.397], [3.975, 13.287, 2.145], [12.044, 6.841, 9.796], [11.685, 9.901, 11.145], [2.288, 0.566, 14.351], [6.242, 12.153, 4.451], [11.071, 8.414, 4.834], [10.915, 2.522, 5.894], [14.617, 4.1, 5.784], [10.581, 0.809, 2.651], [8.644, 14.253, 14.016], [4.889, 5.65, 3.726], [9.3, 9.5, 14.403], [6.153, 7.437, 4.952], [11.205, 12.659, 4.783], [12.961, 1.233, 5.353], [1.586, 12.416, 9.64], [1.284, 1.264, 9.546], [6.428, 0.884, 4.416], [9.17, 14.418, 10.475], [0.999, 6.848, 8.185], [9.937, 0.491, 6.995], [10.303, 9.699, 6.877], [5.116, 8.266, 8.932], [13.561, 6.073, 7.129], [0.216, 9.02, 9.316], [3.735, 11.895, 4.261], [3.365, 0.616, 10.879], [13.883, 0.09, 2.111], [12.091, 14.008, 6.698]], "S": [[14.016, 2.301, 7.083], [9.499, 13.958, 3.95], [10.042, 2.681, 3.83], [6.026, 13.95, 5.914], [9.581, 11.672, 6.007], [2.75, 13.894, 12.575], [9.333, 0.968, 12.339], [0.565, 14.092, 8.486], [6.294, 13.229, 2.455], [3.822, 11.433, 0.829]], "Te": [[12.929, 3.681, 1.272], [6.991, 4.087, 3.511], [9.375, 11.202, 1.753], [0.445, 2.388, 2.366], [12.852, 10.286, 7.411], [11.645, 7.592, 0.913], [5.747, 5.842, 7.899], [5.053, 6.603, 1.293], [14.265, 7.237, 12.304], [6.035, 14.117, 13.512], [8.124, 5.357, 14.305], [1.76, 10.529, 7.811], [2.225, 0.358, 5.353], [13.376, 9.79, 13.194], [13.718, 7.918, 5.225], [6.709, 9.005, 2.837], [3.862, 8.529, 5.599], [3.842, 9.724, 2.753], [2.402, 10.077, 13.29], [9.48, 6.228, 1.952], [0.809, 5.079, 10.2], [5.041, 1.822, 14.589], [6.058, 10.229, 7.366], [10.837, 1.368, 9.325], [6.992, 2.923, 6.06], [2.453, 4.425, 6.537], [0.835, 13.305, 3.584], [3.955, 1.725, 3.716], [13.455, 13.796, 12.424], [13.045, 1.752, 13.444], [7.511, 10.962, 9.736], [9.735, 11.135, 12.379], [10.116, 6.168, 5.774], [1.565, 5.775, 3.322], [0.534, 9.255, 1.551], [4.198, 4.048, 12.831], [0.99, 2.567, 13.05], [13.294, 10.59, 2.984], [12.21, 11.972, 9.577], [6.788, 10.231, 14.187], [4.058, 13.349, 9.293], [2.981, 4.798, 0.608], [8.613, 1.546, 1.039], [0.239, 13.323, 0.041], [11.884, 12.076, 1.087], [10.272, 4.495, 12.765], [3.252, 2.11, 7.879], [3.472, 6.481, 10.982], [9.744, 6.839, 8.443], [7.581, 4.727, 9.717], [12.704, 4.321, 9.949], [4.529, 10.692, 11.553], [10.361, 7.123, 11.833], [6.316, 2.589, 10.888], [14.299, 6.318, 1.328], [6.988, 0.631, 9.082]]}}, "run_times": ["melt and quench on a learned NEP in LAMMPS, and an anneal on PET-MAD-S 1.6, 6 runs (98 to 102 atoms): 960 to 1,021 s each on 4 vCPUs (AMD EPYC).", "r²SCAN+rVV10 relaxation in VASP, 6 runs (98 to 102 atoms): 1,030 to 2,828 s each on 16 vCPUs (AMD EPYC, Intel Xeon).", "r²SCAN response to a field in VASP (98 atoms): 6,252 s on 16 vCPUs (AMD EPYC).", "r²SCAN+rVV10 elastic constants in VASP, 6 runs (98 to 102 atoms): 851 to 1,476 s each on 16 vCPUs (AMD EPYC, Intel Xeon).", "HSE06 levels in VASP, 4 runs (98 to 102 atoms): 198 to 253 s each on 16 vCPUs (AMD EPYC, Intel Xeon).", "r²SCAN optical spectrum in VASP, 4 runs (98 to 102 atoms): 707 to 824 s each on 16 vCPUs (AMD EPYC, Intel Xeon).", "r²SCAN response to a field in VASP, with no result, 3 runs: 128 to 12,545 s each on 16 vCPUs (AMD EPYC)."]}